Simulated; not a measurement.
{"formula": "SrLa2WO7", "space_group": "P2_1/c", "property": "band gap", "method": {"name": "HSE06, without phonons or spin–orbit coupling, but for the values that name the coupling", "program": "dft"}, "notes": ["HSE06's band edges were sought on its k-mesh, at points where the ground state's bands lie at or near their edges, and where its own levels pointed to a narrower gap. So a place that symmetry doesn't fix is usually taken from those bands, and is only rough.", "The change that spin–orbit coupling makes to the gap is from HSE06 made self-consistent with it.", "Coordinates of k are in the reciprocal axes of the conventional cell."], "structure": {"cell": {"a": 8.849, "b": 5.786, "c": 12.675, "beta": 105.13}, "sites": [["Sr", "4e", 0.011, 0.0142, 0.365], ["La", "4e", 0.2991, 0.515, 0.4173], ["La", "4e", 0.4297, 0.014, 0.6306], ["W", "4e", 0.212, 0.0382, 0.1646], ["O", "4e", 0.0009, 0.5538, 0.3353], ["O", "4e", 0.1809, 0.2441, 0.0359], ["O", "4e", 0.1941, 0.7266, 0.5748], ["O", "4e", 0.2412, 0.1584, 0.7412], ["O", "4e", 0.259, 0.6139, 0.8022], ["O", "4e", 0.4359, 0.0533, 0.178], ["O", "4e", 0.4951, 0.2411, 0.4896]], "relaxed_in": "r²SCAN", "starting_structure": "a calculated one from the Materials Project"}, "values": {"band_gap_eV": 4.51, "gap_type": "indirect", "valence_top_at": "near k = (0.2, 0, 0.24)", "conduction_bottom_at": "near k = (0, 0.29, 0)", "least_direct_gap_eV": 4.57, "least_direct_gap_at": "near k = (0, 0.29, 0)", "band_gap_with_spin_orbit_eV": 4.45, "least_direct_gap_with_spin_orbit_eV": 4.51}, "ground_state": {"method": "r²SCAN", "program": "dft", "energy_above_hull_meV_per_atom": 0, "band_gap_eV": 3.48, "band_gap_with_spin_orbit_eV": 3.43, "magnetic_order": "none"}, "notes_on_the_results": {"on_the_method": {"known_error": "In our tests on 35 oxides of early transition metals to which it gave over 4 eV, HSE06's gap was always wider than the measured one, mostly an edge of absorption, by 1.0 eV on average."}}, "run_times": {"this_property": ["HSE06 single point with band energies, 2 runs (44 atoms): 43 s (9 k-points, bands at 2 k-points) and 1.9 min (12 k-points, bands at 10 k-points) on 16 vCPUs (AMD EPYC).", "HSE06+SOC single point with band energies (44 atoms, 9 k-points, bands at 2 k-points): 13 min on 8 vCPUs (AMD EPYC).", "Together these used 2.4 vCPU-hours."]}}